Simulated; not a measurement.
{"formula": "LiTl3Zr3S8", "space_group": "R-3m", "property": "Bader charges", "method": {"name": "r²SCAN, with Bader's analysis of the density", "program": "our DFT code", "known_error": "In our tests on over 100 crystals, our DFT code's and VASP's mean charges of an element differed by 0.01 e in the median, and by about 0.3 e at most, in perchlorates, where our DFT code's match a calculation with all the electrons."}, "notes": ["A Bader charge is not an oxidation state: in a salt it's usually smaller, and in an alloy it also counts how the atoms share the space.", "Our own script averages the atoms' charges, and gives any maximum of the density on a bond between two like atoms of a non-metal or metalloid to those atoms.", "The values leave out spin–orbit coupling."], "caution": "The crystal's structure or ground state is in some doubt; see the notes after the results.", "structure": {"cell": {"a": 7.512, "c": 22.462}, "sites": [["Li", "3a", 0, 0, 0], ["Tl", "9d", 0.5, 0, 0.5], ["Zr", "9e", 0.5, 0, 0], ["S", "6c", 0, 0, 0.2681], ["S", "18h", 0.1608, 0.8392, 0.6039]], "relaxed_in": "r²SCAN", "starting_structure": "a calculated one from the Alexandria database"}, "values": {"mean_charges_e": {"Li": 0.9, "Tl": 0.66, "Zr": 2.19, "S": -1.18}, "mean_basin_volumes_Å3": {"Li": 3.7, "Tl": 29.3, "Zr": 12.6, "S": 28.9}}, "ground_state": {"method": "r²SCAN", "program": "our DFT code", "energy_above_hull_meV_per_atom": 45, "magnetic_order": "none"}, "notes_on_the_results": {"notes": ["The remaining notes are on the crystal's structure and ground state.", "Without spin–orbit coupling, a narrow gap in r²SCAN of a compound of Sb, Te, Hg or Tl can be too wide as well as too narrow."]}, "run_times": {"this_property": ["Our DFT code, r²SCAN single point with Bader charges (15 atoms, 100 k-points): 31 s on 4 vCPUs (Intel Xeon)."]}}